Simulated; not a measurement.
{"formula": "TiMnP", "space_group": "Pnma", "property": "magnetocrystalline anisotropy and orbital moments", "method": {"name": "r²SCAN with spin–orbit coupling, in the projected form, by second variation, summed by tetrahedra, without the spins' canting", "program": "dft", "known_error": "On 20 ferromagnetic metals in our tests, given their measured structures and orders, it had the measured easy direction for 16 and the anisotropy constant within a factor of two for 10, but another order can reverse its sign. r²SCAN has no unique form for spins that can tilt. On 60 random magnets with small cells, in the DFT code but with smearing, older PAW data and coarser k-meshes, the spin–orbit part in its multicollinear form, which we trust less, differed from the projected form's by a median of 21%, and had the other sign for 6."}, "notes": ["The anisotropy field is 2K/M, the magnetic hardness is √(K/μ₀M²), and the bound on the energy product is for a coercivity as large as that field.", "The anisotropy is for 0 K, and includes the dipolar energy. We haven't tested the orbital moments against measurements.", "The remaining notes are on the crystal's structure and ground state.", "r²SCAN can give a metal moments that are too large, or that the real one lacks, and can choose the wrong order."], "values": {"anisotropy_constant_MJ_per_m3": 0.033, "anisotropy_energy_meV_per_magnetic_atom": 0.0079, "easy_axis": "b", "hard_axis": "c", "direction_is_clear_of_the_k_point_error": true, "anisotropy_field_T": 0.13, "magnetic_hardness_parameter": 0.33, "bound_on_the_energy_product_kJ_per_m3": 51, "spin_magnetisation_T": 0.61, "orbital_moments_μB": {"spins along b": {"Ti": -0.013, "Mn": 0.023}, "spins along a": {"Ti": -0.013, "Mn": 0.023}}}, "structure": {"cell": {"a": 6.152, "b": 3.461, "c": 7.282}, "sites": [["Ti", "4c", 0.0373, 0.25, 0.1734], ["Mn", "4c", 0.1376, 0.25, 0.561], ["P", "4c", 0.2576, 0.25, 0.8679]], "relaxed_in": "r²SCAN", "starting_structure": "a calculated one from the Open Quantum Materials Database"}, "ground_state": {"method": "r²SCAN", "program": "dft", "energy_above_hull_meV_per_atom": 0, "magnetic_order": "ferromagnetic"}, "notes_on_the_results": {"notes": ["Spin–orbit coupling is added to the collinear state by second variation. In r²SCAN the spin moments within atomic spheres are Ti −0.28, Mn 2.33 μB.", "The easiest direction is b. Spins along a cost 0.0079 meV per magnetic atom more, and along c, the hardest, 0.0853. The barrier between the first two is K = 0.0326 MJ/m³, to within about 0.0060 from the k-points and how they are summed.", "In meV per magnetic atom, the energy along a less that along b is made of −0.0037 from spin–orbit coupling in second variation with smearing, −0.0022 from removing the smearing and +0.0138 from the dipolar fields between the atoms (without a sample's shape). Half the change in each element's spin–orbit energy is Ti +0.0002, Mn −0.0042, P +0.0002. That splits what two elements cause together equally between them, and would add up to the first part if second order were exact. The shares leave out what removing the smearing adds, so they are at best a rough guide to which element causes the anisotropy.", "Orbital moments are means over a site's atoms, projected on orthogonalised (Löwdin) atomic orbitals, in second variation, and positive where parallel to the atom's spin.", "The dipolar part is summed over the spin density of the run without spin–orbit coupling. It leaves out each atom's field on itself, taking an atom to be all the points that lie nearest to it.", "In its projected form, r²SCAN sees the spin density only along the direction that is being tested, so a tilt of the spins away from that direction has no exchange field. Symmetry lets the spins cant when they lie along some of these directions. The projected form leaves out the energy of that canting, which can exceed the whole anisotropy, and reverse its sign.", "The finest k-mesh has 2,160 points. The directions' energies are summed on it by tetrahedra, which have no smearing but converge more slowly with the k-mesh. The density, the spin and orbital moments and the elements' shares have a Gaussian smearing of 0.1 eV. The PAW data and the cutoff, of 528 eV, are the defaults of the DFT code."]}, "run_times": {"this_property": ["r²SCAN single point (12 atoms, 270 k-points, spin-polarised): 24 s on 4 vCPUs (Intel Xeon).", "NumPy and SciPy, dipolar sum over the spin density: 6 s on 4 vCPUs (Intel Xeon).", "r²SCAN single point with force-theorem magnetic anisotropy, continued from the converged state (12 atoms, 270 k-points, 2,160-point k-mesh for the non-self-consistent bands, spin-polarised): 5.7 min on 4 vCPUs (Intel Xeon).", "Together these used 25 vCPU-minutes."]}}